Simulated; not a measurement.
{"molecule": "ZrF(OH)", "what": "How fluoro(hydroxo)zirconium ionises, takes up an electron and breaks into ions, in the gas", "formula": "HFOZr", "ligands": {"OH": "hydroxo"}, "about": "Each species is calculated as one molecule in vacuum, in its lowest form found. Molecules are chosen to fill series, and some have never been made.", "series": ["The ions of MF(OH), in the gas", "The ions of Zr(OH)X, in the gas", "The ions of ZrFX, in the gas", "The ions of ZrFₙ(OH), in the gas", "The ions of ZrF₂₋ₙ(OH)ₙ, in the gas", "The ions of ZrF(OH)ₙ, in the gas", "Ions by the loss of F from MF(OH), in the gas", "Ions by the loss of X from Zr(OH)X, in the gas", "Ions by the loss of F from ZrFX, in the gas", "Ions by the loss of F from ZrFₙ(OH), in the gas", "Ions by the loss of F from ZrF(OH)ₙ, in the gas", "Ions by the loss of OH from MF(OH), in the gas", "Ions by the loss of OH from Zr(OH)X, in the gas", "Ions by the loss of X from ZrFX, in the gas", "Ions by the loss of OH from ZrFₙ(OH), in the gas", "Ions by the loss of OH from ZrF(OH)ₙ, in the gas"], "method": {"program": "PySCF 2.15.1, with density fitting. Our own code converges most of its orbitals, by direct minimisation, moves the atoms, and does some of its sums in a faster order.", "structures": "Relaxed in ωB97X-D3(BJ) and def2-TZVP (def2-SVP on C and H past 12 atoms), with core potentials beyond Kr, and with diffuse s and p functions for an anion. Differences of its forces gave the harmonic vibrations. Hirshfeld's charges and spins rest on spherical, spin-restricted Hartree–Fock atoms in their ground configurations, with fractional fillings.", "search": "A neutral's shapes, conformers and spins were searched with the learned potential OrbMol-v2, and then with DFT. Each ion was relaxed in its likely spins, first in def2-SVP, from the neutral's structure, from forms that the potential proposed and, with up to 8 atoms, from stretched and bent ones. It's the lowest form that any start reached, even if its bonds changed. Other isomers weren't searched for, and may lie lower.", "energies": "Differences of single points on those structures, with all electrons and scalar relativity (X2C), in x2c-TZVPPall with diffuse s, p and d functions (on H, x2c-TZVPall with a diffuse s). Each electronic state is the lowest found in ωB97X-D3(BJ), and the other methods start from it. Open shells are unrestricted, and so is a singlet where that was found to lower it. The main method is ωB97M-V, whose VV10 term is added after convergence, and B2GP-PLYP is a double hybrid. Each species has the spin that is lowest in ωB97M-V, unless all three other functionals put another lower. PBE0, and r²SCAN more so, tend to spread a hole or an extra electron too widely, which makes such ions too stable. An anion counts only if it holds its electron, in ωB97M-V and at its own structure, since the energy of one that doesn't depends on the basis.", "CCSD(T)": "On BHandHLYP's determinant of the same state, in x2c-QZVPPall with diffuse s to f functions (on H, x2c-TZVPPall with diffuse s and p). The empty orbitals are cut to the natural ones with fillings over about 10⁻⁴, and MP2 adds the rest. The valence is correlated, with the outer core of groups 1 to 12 and the filled d shell of groups 13 and 14. It isn't extrapolated to a complete basis.", "shared_terms": "Every method's value includes the same spin–orbit shift, from two-component X2C with Boettger's screening, in a split-valence basis, with 30% exact and 70% non-collinear Slater exchange, whose spin part is scaled where a transition metal's spin would otherwise change. In tests that scaling itself lowered a state by up to 0.14 eV (2% of an ionisation energy), and which states had it isn't recorded. The shift can also miss much of a degenerate level's lowering, which matters most in small radicals of heavy metals. Adiabatic values and thresholds are for 0 K, with the same unscaled zero-point energies. Vertical ones have none. An affinity is positive where the anion lies below the neutral.", "neutrals_whose_search_was_refined_in_PBE0-D3(BJ)_in_dft": ["Zr(OH)", "ZrF", "OH"]}, "checks_against_measurements": ["On 24 measured vertical ionisation energies of transition metals' compounds (d⁰ and d¹⁰ halides and oxides, metallocenes and two carbonyls), ωB97M-V is off by a mean of 0.22 eV (2.3%), which passes the limit of 5% that was set beforehand, as do its trends. It had no case like this one, so this counts as unchecked.", "On 23 measured adiabatic ionisation energies of transition metals' compounds (small oxides, carbonyls, Cp compounds and three monofluorides), ωB97M-V is off by a mean of 0.22 eV (2.9%), which passes the limit of 5% that was set beforehand, as do its trends. It had no case like this one, so this counts as unchecked.", "On 36 measured adiabatic electron affinities of transition metals' compounds (mostly oxides and carbonyls, with only two halides), ωB97M-V is off by a mean of 0.20 eV (9.8%), which passes the limit of 12% that was set beforehand, as do its trends. It had no case like this one, so this counts as unchecked.", "On 14 measured vertical detachment energies (two thirds of them of metal halides' closed-shell anions), ωB97M-V is off by a mean of 0.13 eV (2.7%), but that is too few to judge. It gave no value for 1 more. Its mean signed error is -2.0%, and its largest is 0.22 eV. Its differences between related molecules are 17% off, and 5 of the 5 that are clearly not zero have the right sign. The other methods' mean errors are PBE0-D3(BJ) 11.1% on 14, r²SCAN-D4 15.0% on 14, B2GP-PLYP-D3(BJ) 5.4% on 14, CCSD(T) 1.2% on 14.", "On 16 measured thresholds of dissociative ionisation (of halomethanes, three hydrides and three carbonyls), ωB97M-V is off by a mean of 0.25 eV (2.1%), which passes the limit of 3% that was set beforehand, as do its trends. It had no case like this one, so this counts as unchecked.", "Vertical affinities and the other thresholds have no check of their own."], "check_of_the_search": "120 of these molecules, of up to 25 atoms, were drawn at random and calculated again from other starts, with twice the search. Of 63 main-group ones, 59 kept their ionisation energies and adiabatic affinity within 0.05 eV (about 0.5% of an ionisation energy), and in 1 a value changed by over 0.2 eV or only one search found the ion. Of 57 with a transition metal, 54 kept their ionisation energies and adiabatic affinity within 0.05 eV (about 0.5% of an ionisation energy), and in none a value changed by over 0.2 eV or only one search found the ion.", "check_in_a_second_code": "Psi4 1.11 repeated ωB97M-V's single points for 56 small molecules drawn at random, from its own first guess and with no search for the electronic state. Of 99 adiabatic ionisation energies and affinities, 88 agree within 0.02 eV (about 0.2% of an ionisation energy, or 1% of an affinity), and 9 differ by over 0.1 eV. In 8 of those Psi4's total energies are the higher, as they would be if it stopped in a higher state. The median difference is 0.3 meV. ", "doubts": ["Some of these results are doubtful; see the notes after them."], "ionisation": {"vertical_ionisation_energy": {"eV": {"ωB97M-V": 6.75, "PBE0-D3(BJ)": 6.93, "r²SCAN-D4": 6.96, "B2GP-PLYP-D3(BJ)": 6.87, "CCSD(T)": 6.94}, "agreement": "They agree on its sign, and span 0.21 eV (3% of ωB97M-V's).", "of_which_eV": {"spin–orbit": 0.0}}, "adiabatic_ionisation_energy": {"eV": {"ωB97M-V": 6.58, "PBE0-D3(BJ)": 6.67, "r²SCAN-D4": 6.65, "B2GP-PLYP-D3(BJ)": 6.66, "CCSD(T)": 6.68}, "agreement": "They agree on its sign, and span 0.10 eV (2% of ωB97M-V's).", "of_which_eV": {"zero-point": 0.02, "spin–orbit": 0.01}}, "the_ion's_relaxation_from_the_neutral's_structure_in_ωB97M-V_eV": -0.19, "the_orbital_that_is_emptied_in_ωB97M-V": {"percent_on": {"Zr 4d": 90, "beyond the free atoms' filled and partly filled shells": 8}, "rms_radius_Å": 1.4, "without_that_electron_it_is_a": "doublet"}}, "attachment": {"vertical_electron_affinity": {"eV": {"ωB97M-V": 0.79, "PBE0-D3(BJ)": 0.64, "r²SCAN-D4": 0.6, "B2GP-PLYP-D3(BJ)": 0.73, "CCSD(T)": 0.88}, "agreement": "They agree on its sign, and span 0.28 eV (35% of ωB97M-V's).", "of_which_eV": {"spin–orbit": 0.0}}, "adiabatic_electron_affinity": {"eV": {"ωB97M-V": 0.88, "PBE0-D3(BJ)": 0.67, "r²SCAN-D4": 0.65, "B2GP-PLYP-D3(BJ)": 0.83, "CCSD(T)": 0.96}, "agreement": "They agree on its sign, and span 0.31 eV (35% of ωB97M-V's).", "of_which_eV": {"zero-point": 0.02, "spin–orbit": 0.0}}, "anion's_vertical_detachment_energy": {"eV": {"ωB97M-V": 0.93, "PBE0-D3(BJ)": 0.75, "r²SCAN-D4": 0.71, "B2GP-PLYP-D3(BJ)": 0.86, "CCSD(T)": 0.99}, "agreement": "They agree on its sign, and span 0.28 eV (30% of ωB97M-V's).", "of_which_eV": {"spin–orbit": 0.0}}, "the_ion's_relaxation_from_the_neutral's_structure_in_ωB97M-V_eV": -0.07, "the_extra_electron's_orbital_in_the_relaxed_anion_in_ωB97M-V": {"percent_on": {"Zr 5s": 73, "Zr 4d": 20, "beyond the free atoms' filled and partly filled shells": 7}, "rms_radius_Å": 2.6, "without_that_electron_it_is_a": "triplet"}}, "breaking": {"a_threshold_is": "The least energy that an electron has to bring, for two parts at rest in their lowest forms. An ion can appear later than that, since no barrier or rate of breaking is calculated, and attachment happens only at the molecule's resonances, which aren't calculated either. A negative threshold means that the step gives out energy. To break a bond into neutrals or an ion pair, an electron usually has to excite the molecule first, which can take several eV more than the energy given. Only the breaks that are listed were calculated, and another, such as one within a ligand or the loss of H2 or HX, may need less.", "breaks": [{"parts": [{"species": "Zr(OH)", "name": "hydroxozirconium", "spins": {"Zr(OH)": "doublet", "Zr(OH)⁺": "triplet", "Zr(OH)⁻": "triplet"}, "in_ωB97M-V_eV": {"adiabatic ionisation energy": 6.21, "adiabatic electron affinity": 0.44}}, {"species": "F", "name": "fluorine atom", "spins": {"F": "doublet", "F⁺": "triplet", "F⁻": "singlet"}, "in_ωB97M-V_eV": {"adiabatic ionisation energy": 17.43, "adiabatic electron affinity": 3.34}}], "thresholds": [{"bond dissociation energy at 0 K": "ZrF(OH) → Zr(OH) + F", "eV": {"ωB97M-V": 6.57, "PBE0-D3(BJ)": 6.74, "r²SCAN-D4": 6.87, "B2GP-PLYP-D3(BJ)": 6.68, "CCSD(T)": 6.53}, "agreement": "They agree on its sign, and span 0.34 eV (5% of ωB97M-V's).", "of_which_eV": {"zero-point": -0.06, "spin–orbit": -0.03}}, {"dissociative ionisation": "e⁻ + ZrF(OH) → Zr(OH)⁺ + F + 2 e⁻", "eV": {"ωB97M-V": 12.78, "PBE0-D3(BJ)": 12.73, "r²SCAN-D4": 12.87, "B2GP-PLYP-D3(BJ)": 12.81, "CCSD(T)": 12.88}, "agreement": "They agree on its sign, and span 0.15 eV (1% of ωB97M-V's).", "of_which_eV": {"zero-point": -0.04, "spin–orbit": 0.0}, "dissociation_energy_of_ZrF(OH)⁺_into_these_in_ωB97M-V_eV": 6.2}, {"dissociative ionisation": "e⁻ + ZrF(OH) → Zr(OH) + F⁺ + 2 e⁻", "eV": {"ωB97M-V": 24.0, "PBE0-D3(BJ)": 24.17, "r²SCAN-D4": 24.39, "B2GP-PLYP-D3(BJ)": 24.05, "CCSD(T)": 23.85}, "agreement": "They agree on its sign, and span 0.54 eV (2% of ωB97M-V's).", "of_which_eV": {"zero-point": -0.06, "spin–orbit": -0.03}, "dissociation_energy_of_ZrF(OH)⁺_into_these_in_ωB97M-V_eV": 17.42}, {"dissociative attachment": "e⁻ + ZrF(OH) → Zr(OH)⁻ + F", "eV": {"ωB97M-V": 6.14, "PBE0-D3(BJ)": 6.11, "r²SCAN-D4": 6.26, "B2GP-PLYP-D3(BJ)": 6.31, "CCSD(T)": 6.09}, "agreement": "They agree on its sign, and span 0.22 eV (4% of ωB97M-V's).", "of_which_eV": {"zero-point": -0.09, "spin–orbit": 0.0}, "dissociation_energy_of_ZrF(OH)⁻_into_these_in_ωB97M-V_eV": 7.01}, {"dissociative attachment": "e⁻ + ZrF(OH) → Zr(OH) + F⁻", "eV": {"ωB97M-V": 3.24, "PBE0-D3(BJ)": 3.52, "r²SCAN-D4": 3.58, "B2GP-PLYP-D3(BJ)": 3.33, "CCSD(T)": 3.19}, "agreement": "They agree on its sign, and span 0.39 eV (12% of ωB97M-V's).", "of_which_eV": {"zero-point": -0.06, "spin–orbit": -0.03}, "dissociation_energy_of_ZrF(OH)⁻_into_these_in_ωB97M-V_eV": 4.11}, {"ion pair": "e⁻ + ZrF(OH) → Zr(OH)⁺ + F⁻ + e⁻", "eV": {"ωB97M-V": 9.45, "PBE0-D3(BJ)": 9.51, "r²SCAN-D4": 9.58, "B2GP-PLYP-D3(BJ)": 9.45, "CCSD(T)": 9.54}, "agreement": "They agree on its sign, and span 0.13 eV (1% of ωB97M-V's).", "of_which_eV": {"zero-point": -0.04, "spin–orbit": 0.0}}]}, {"parts": [{"species": "ZrF", "name": "zirconium monofluoride", "spins": {"ZrF": "doublet", "ZrF⁺": "triplet", "ZrF⁻": "triplet"}, "in_ωB97M-V_eV": {"adiabatic ionisation energy": 6.77, "adiabatic electron affinity": 0.78}}, {"species": "OH", "name": "hydroxyl radical", "spins": {"OH": "doublet", "OH⁺": "triplet", "OH⁻": "singlet"}, "in_ωB97M-V_eV": {"adiabatic ionisation energy": 12.98, "adiabatic electron affinity": 1.7}}], "thresholds": [{"bond dissociation energy at 0 K": "ZrF(OH) → ZrF + OH", "eV": {"ωB97M-V": 5.4, "PBE0-D3(BJ)": 5.61, "r²SCAN-D4": 5.56, "B2GP-PLYP-D3(BJ)": 5.54, "CCSD(T)": 5.39}, "agreement": "They agree on its sign, and span 0.22 eV (4% of ωB97M-V's).", "of_which_eV": {"zero-point": -0.11, "spin–orbit": -0.03}}, {"dissociative ionisation": "e⁻ + ZrF(OH) → ZrF⁺ + OH + 2 e⁻", "eV": {"ωB97M-V": 12.16, "PBE0-D3(BJ)": 12.16, "r²SCAN-D4": 12.2, "B2GP-PLYP-D3(BJ)": 12.24, "CCSD(T)": 12.29}, "agreement": "They agree on its sign, and span 0.13 eV (1% of ωB97M-V's).", "of_which_eV": {"zero-point": -0.11, "spin–orbit": 0.0}, "dissociation_energy_of_ZrF(OH)⁺_into_these_in_ωB97M-V_eV": 5.59}, {"dissociative ionisation": "e⁻ + ZrF(OH) → ZrF + OH⁺ + 2 e⁻", "eV": {"ωB97M-V": 18.37, "PBE0-D3(BJ)": 18.57, "r²SCAN-D4": 18.55, "B2GP-PLYP-D3(BJ)": 18.47, "CCSD(T)": 18.31}, "agreement": "They agree on its sign, and span 0.26 eV (1% of ωB97M-V's).", "of_which_eV": {"zero-point": -0.15, "spin–orbit": -0.03}, "dissociation_energy_of_ZrF(OH)⁺_into_these_in_ωB97M-V_eV": 11.8}, {"dissociative attachment": "e⁻ + ZrF(OH) → ZrF⁻ + OH", "eV": {"ωB97M-V": 4.61, "PBE0-D3(BJ)": 4.62, "r²SCAN-D4": 4.7, "B2GP-PLYP-D3(BJ)": 4.83, "CCSD(T)": 4.61}, "agreement": "They agree on its sign, and span 0.22 eV (5% of ωB97M-V's).", "of_which_eV": {"zero-point": -0.12, "spin–orbit": 0.0}, "dissociation_energy_of_ZrF(OH)⁻_into_these_in_ωB97M-V_eV": 5.49}, {"dissociative attachment": "e⁻ + ZrF(OH) → ZrF + OH⁻", "eV": {"ωB97M-V": 3.69, "PBE0-D3(BJ)": 4.03, "r²SCAN-D4": 3.94, "B2GP-PLYP-D3(BJ)": 3.8, "CCSD(T)": 3.61}, "agreement": "They agree on its sign, and span 0.42 eV (11% of ωB97M-V's).", "of_which_eV": {"zero-point": -0.11, "spin–orbit": -0.03}, "dissociation_energy_of_ZrF(OH)⁻_into_these_in_ωB97M-V_eV": 4.57}, {"ion pair": "e⁻ + ZrF(OH) → ZrF⁺ + OH⁻ + e⁻", "eV": {"ωB97M-V": 10.46, "PBE0-D3(BJ)": 10.59, "r²SCAN-D4": 10.59, "B2GP-PLYP-D3(BJ)": 10.5, "CCSD(T)": 10.51}, "agreement": "They agree on its sign, and span 0.13 eV (1% of ωB97M-V's).", "of_which_eV": {"zero-point": -0.1, "spin–orbit": 0.0}}]}], "notes": ["In ωB97M-V the lowest dissociative ionisation here is e⁻ + ZrF(OH) → ZrF⁺ + OH + 2 e⁻, at 12.16 eV. It's the lowest in the other methods too.", "In ωB97M-V the lowest dissociative attachment here is e⁻ + ZrF(OH) → Zr(OH) + F⁻, at 3.24 eV. It's the lowest in the other methods too."]}, "structures": [{"species": "ZrF(OH)", "spin": "triplet", "⟨S²⟩_in_ωB97M-V": 2.0, "spins_relaxed": ["singlet", "triplet"], "electronic_energies_of_other_low_spins_over_this_one_eV": {"singlet": {"ωB97M-V": 0.02, "PBE0-D3(BJ)": 0.12, "r²SCAN-D4": 0.1, "B2GP-PLYP-D3(BJ)": 0.1, "note": "This is a mixture of spins (⟨S²⟩ is 0.71 in ωB97M-V), so the pure singlet's gap may differ much."}}, "starts_relaxed": {"by the learned potential": 50, "by DFT": 10}, "in_ωB97X-D3(BJ)": {"parts": [{"part": "Zr", "count": 1, "Hirshfeld_charge_e": 0.54, "Hirshfeld_spin": 1.95}, {"part": "F", "count": 1, "distances_Å": {"Zr–F": 1.936}, "Hirshfeld_charge_e": -0.32, "Hirshfeld_spin": 0.02}, {"part": "OH", "count": 1, "distances_Å": {"Zr–O": 1.932}, "Hirshfeld_charge_e": -0.22, "Hirshfeld_spin": 0.03}], "angles_degrees": {"F–Zr–O": [141]}, "zero_point_energy_eV": 0.384, "harmonic_wavenumbers_cm⁻¹": "93 385 416 617 692 3998", "atoms_Å": "Zr 0.000 0.000 0.000; F -0.733 1.362 -1.164; O 0.523 -0.282 1.839; H 0.684 -0.134 2.767"}}, {"species": "ZrF(OH)⁺", "spin": "doublet", "⟨S²⟩_in_ωB97M-V": 0.75, "spins_relaxed": ["doublet", "quartet"], "starts_relaxed": {"by the learned potential": 40, "by DFT": 7}, "in_ωB97X-D3(BJ)": {"parts": [{"part": "Zr", "count": 1, "Hirshfeld_charge_e": 1.27, "Hirshfeld_spin": 0.98}, {"part": "F", "count": 1, "distances_Å": {"Zr–F": 1.855}, "Hirshfeld_charge_e": -0.2, "Hirshfeld_spin": 0.01}, {"part": "OH", "count": 1, "distances_Å": {"Zr–O": 1.847}, "Hirshfeld_charge_e": -0.07, "Hirshfeld_spin": 0.01}], "angles_degrees": {"F–Zr–O": [114]}, "zero_point_energy_eV": 0.401, "harmonic_wavenumbers_cm⁻¹": "134 434 482 725 813 3878", "atoms_Å": "Zr 0.000 0.000 0.000; F -0.712 1.595 -0.626; O 0.437 0.028 1.794; H 0.603 0.222 2.722"}}, {"species": "ZrF(OH)⁻", "spin": "doublet", "⟨S²⟩_in_ωB97M-V": 0.76, "spins_relaxed": ["doublet", "quartet"], "starts_relaxed": {"by the learned potential": 40, "by DFT": 12}, "in_ωB97X-D3(BJ)": {"parts": [{"part": "Zr", "count": 1, "Hirshfeld_charge_e": -0.3, "Hirshfeld_spin": 1.0}, {"part": "F", "count": 1, "distances_Å": {"Zr–F": 1.986}, "Hirshfeld_charge_e": -0.38, "Hirshfeld_spin": 0.0}, {"part": "OH", "count": 1, "distances_Å": {"Zr–O": 1.977}, "Hirshfeld_charge_e": -0.32, "Hirshfeld_spin": 0.0}], "angles_degrees": {"F–Zr–O": [162]}, "zero_point_energy_eV": 0.363, "harmonic_wavenumbers_cm⁻¹": "42 303 318 545 610 4037", "atoms_Å": "Zr 0.000 0.000 0.000; F -0.469 0.675 -1.807; O 0.498 -0.068 1.913; H 0.737 0.159 2.804"}}], "notes_on_the_results": {"doubts": ["The singlet of ZrF(OH) lies too close to its triplet to be sure of its spin.", "In the reference determinant of B2GP-PLYP-D3(BJ), Zr(OH) is a mixture of spins (⟨S²⟩ is 0.98, against 0.75 for a pure doublet), which makes B2GP-PLYP-D3(BJ) less sure.", "In the reference determinant of B2GP-PLYP-D3(BJ), Zr(OH)⁻ is a mixture of spins (⟨S²⟩ is 2.21, against 2.00 for a pure triplet), which makes B2GP-PLYP-D3(BJ) less sure.", "The methods disagree on the spin of ZrF: the quartet is lower in PBE0-D3(BJ) and r²SCAN-D4, by up to 0.18 eV. The relaxed ZrF is taken as the doublet in every method.", "In the reference determinant of B2GP-PLYP-D3(BJ), ZrF is a mixture of spins (⟨S²⟩ is 0.92, against 0.75 for a pure doublet), which makes B2GP-PLYP-D3(BJ) less sure.", "In the reference determinant of B2GP-PLYP-D3(BJ), ZrF⁻ is a mixture of spins (⟨S²⟩ is 2.21, against 2.00 for a pure triplet), which makes B2GP-PLYP-D3(BJ) less sure.", "The lowest state of ZrF(OH)⁺ at the neutral's structure differs from the neutral's by more than one electron's orbital, so a spectrum's first strong band may be another's."]}, "run_times": ["search over shapes, conformers and spins, with the learned potential OrbMol-v2 (4 atoms): 25 s on 4 vCPUs (AMD EPYC).", "ωB97X-D3(BJ) relaxations of a neutral species, with its vibrations, and its single points in four functionals and with spin–orbit coupling, and its ions at that structure, its Hartree–Fock orbitals and its dipole in small fields, in PySCF, 5 runs (1 to 4 atoms): 14 to 606 s each on 4 vCPUs (AMD EPYC, Intel Xeon).", "CCSD(T) in a quadruple-zeta basis, in PySCF, 3 runs (4 atoms): 103 to 494 s each on 8 vCPUs (AMD EPYC, Intel Xeon).", "search over the ions' shapes, conformers and spins, with the learned potential OrbMol-v2, 2 runs (3 to 4 atoms): 28 to 35 s each on 4 vCPUs (AMD EPYC).", "ωB97X-D3(BJ) relaxations of a cation, with its vibrations, and its single points in four functionals and with spin–orbit coupling, in PySCF, 5 runs (1 to 4 atoms): 10 to 211 s each on 4 vCPUs (AMD EPYC, Intel Xeon).", "ωB97X-D3(BJ) relaxations of an anion, with its vibrations, and its single points in four functionals and with spin–orbit coupling, in PySCF, 5 runs (1 to 4 atoms): 13 to 474 s each on 4 vCPUs (AMD EPYC, Intel Xeon).", "CCSD(T) in a quadruple-zeta basis, in PySCF, 12 runs (1 to 3 atoms): 7 to 316 s each on 4 vCPUs (AMD EPYC, Intel Xeon)."]}